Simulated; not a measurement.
{"formula": "Ra2MgReO6", "space_group": "Fm-3m", "property": "band gap", "method": {"name": "HSE06, without phonons or spin–orbit coupling", "program": "dft", "known_error": "In our one test on a magnet of a 4d or 5d metal HSE06's gap was about 2 eV wider than the measured one, and in 44 magnetic insulators of 3d metals it missed by 0.7 eV on average."}, "notes": ["The least direct gap is taken within one spin.", "HSE06's band edges were sought on its k-mesh, at points where the ground state's bands lie at or near their edges, and where its own levels pointed to a narrower gap. So a place that symmetry doesn't fix is usually taken from those bands, and is only rough.", "HSE06 with spin–orbit coupling isn't set up here for magnets.", "Spin–orbit coupling, which is left out, may change this gap.", "An atomic sphere holds only a third to three quarters of a 4d or 5d ion's spin.", "Coordinates of k are in the reciprocal axes of the conventional cell.", "The remaining notes are on the crystal's structure and ground state.", "Nearly all the compounds of Ra from which the hull is built are copies of like elements' compounds, so a missing competing phase is likelier than usual.", "Without a U, r²SCAN can turn an insulating oxide or halide with moments into a metal.", "The magnetic orders were compared without spin–orbit coupling, which is strong on Re, and can change which is lowest.", "r²SCAN can give a metal moments that are too large, or that the real one lacks, and can choose the wrong order."], "caution": "Some of these results are doubtful; see the notes after them.", "values": {"band_gap_eV": 1.21, "gap_type": "indirect", "valence_top_at": "near k = (0.5, 0.5, 0)", "conduction_bottom_at": "near k = (0.53, 0.13, 0.13)", "least_direct_gap_eV": 1.25, "least_direct_gap_at": "near k = (0.53, 0.27, 0.27)", "band_gap_with_spin_orbit_eV": null, "sizes_of_the_largest_moments_within_atomic_spheres_μB": {"Re": 0.46}}, "structure": {"cell": {"a": 8.213}, "sites": [["Ra", "8c", 0.25, 0.25, 0.25], ["Mg", "4a", 0, 0, 0], ["Re", "4b", 0.5, 0.5, 0.5], ["O", "24e", 0.264, 0, 0]], "relaxed_in": "r²SCAN", "starting_structure": "a guess, made by putting other elements into another crystal's structure, with its cell estimated from like compounds, by learned potentials and a fit to DFT's volumes"}, "ground_state": {"method": "r²SCAN", "program": "dft", "energy_above_hull_meV_per_atom": 0, "band_gap_eV": 0.0, "band_gap_with_spin_orbit_eV": 0.0, "magnetic_order": "ferromagnetic"}, "notes_on_the_results": {"notes": ["At their nearest, the two edges' k-points lie 0.30 Å⁻¹ apart.", "Both edges belong to the majority spin.", "HSE06's state is the lower of two that were found with the d or f orbitals filled differently, by 26 meV per atom.", "HSE06 can hold up moments and open a false gap in a compound of a 4d or 5d metal that is really a metal, as many ruthenates and molybdates are.", "The structure was relaxed as a metal's, since r²SCAN leaves it no gap.", "The remaining notes are on the crystal's structure and ground state.", "The Re ions lie on a symmetry axis and, by a rough count from the net moment, may have their d level partly filled. Uniform strains that split it led to no clearly lower state, but no run started from a Jahn–Teller distortion that alternates from ion to ion. So r²SCAN could have missed a gap that needs such a distortion, or an order of the orbitals or charges."]}, "run_times": {"this_property": ["HSE06 single point with band energies (10 atoms, 5×5×5 k-mesh, bands at 4 k-points, spin-polarised): 9.1 min on 16 vCPUs (Intel Xeon).", "PBEsol+U single point, 4 runs (10 atoms, 16 k-points, spin-polarised): 9 to 12 s each on 4 vCPUs (Intel Xeon), summing to 40 s.", "PBEsol+U search for the lowest filling of the orbitals (10 atoms, 16 k-points, spin-polarised, light settings): 1.8 min on 4 vCPUs (Intel Xeon).", "HSE06 single point with band energies, 2 runs (10 atoms, 5×5×5 k-mesh, spin-polarised): 59 s (bands at 4 k-points) and 90 s (bands at 14 k-points) on 16 vCPUs (Intel Xeon).", "Together these used 3.3 vCPU-hours."]}}